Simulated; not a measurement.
{"formula": "MgI2", "space_group": "P-3m1", "property": "relaxed structure and ground state", "method": {"name": "PBEsol", "program": "dft", "in_general": "The crystal is relaxed with density functional theory in a plane-wave PAW code, using PBEsol, a GGA functional, with spin. DFT starts from a learned potential's guess (PET-MAD or PET-OMat) where that lies near the starting structure, and from the starting structure too where the guess goes far. A few collinear magnetic orders are tried wherever a moment survives, and the relaxation keeps the starting symmetry unless such an order lowers it. All this is at 0 K, for perfectly ordered crystals, without zero-point energy, spin–orbit coupling, a Hubbard U or long-range dispersion forces.", "caveats": ["Spin–orbit coupling, which is left out, may narrow this gap. In our tests on 207 iodides, pooled over methods from PBE and r²SCAN to hybrids and G₀W₀, it took 0.2 eV off the gap in the median, and up to 0.5."]}, "values": {"volume_Å3_per_atom": 34.59, "density_g_per_cm3": 4.45, "formation_energy_eV_per_atom": -1.066, "band_gap_eV": 3.52, "least_direct_gap_eV": 3.7, "magnetic_order": "none"}, "structure": {"cell": {"a": 4.129, "c": 7.026}, "sites": [["Mg", "1a", 0, 0, 0], ["I", "2d", "1/3", "2/3", 0.2375]], "relaxed_in": "PBEsol", "starting_structure": "a measured one from the Crystallography Open Database", "before_relaxation": {"space_group": "P-3m1", "cell": {"a": 4.154, "c": 6.862}, "sites": [["Mg", "1a", 0, 0, 0], ["I", "2d", "1/3", "2/3", 0.2424]]}}, "measured": ["Measured at 150 K: a = 4.154 Å and c = 6.862 Å (Brogan et al., Acta Crystallographica C, 2003; COD 2013551). The relaxed volume is 1.2% larger. In the measured cell, the relaxed fractional coordinates put every atom within 0.04 Å of its measured place."], "notes_on_the_results": {"notes": ["Relaxed MgI₂: space group P-3m1, 3 atoms in the primitive cell, 34.59 Å³ per atom, 4.45 g/cm³", "Neighbours: Mg has 6 I at 2.91 Å [MgI₆ octahedron]. I has 3 Mg at 2.91 Å.", "The strongest bonds, judged by their lengths, form layers, and the shortest contact between those is I–I at 4.39 Å.", "Formation energy: −1.066 eV per atom, from hcp Mg (space group P6_3/mmc) and solid I₂ (space group Cmce).", "Magnetism: no moments survive from a start with parallel spins.", "Band gap (PBEsol): 3.52 eV, indirect, from Γ to a point near k = (0, 0.47, 0.33). The least direct gap is 3.70 eV, at Γ. Spin–orbit coupling, which is left out, may narrow this gap. In our tests on 207 iodides, pooled over methods from PBE and r²SCAN to hybrids and G₀W₀, it took 0.2 eV off the gap in the median, and up to 0.5. Here k is in the reciprocal axes of the conventional cell."]}, "run_times": {"this_calculation": ["PBEsol single point (3 atoms, 144 k-points, spin-polarised): 3 s on 4 vCPUs (AMD EPYC).", "PBEsol relaxation, 2 runs (3 atoms): 4 s (144 k-points, 7 steps) and 4 s (450 k-points, 5 steps) on 4 vCPUs (AMD EPYC).", "PBEsol single point with band energies, 2 runs (3 atoms, 144 k-points): 3 s (bands at 70 k-points) and 3 s (bands at 28 k-points) on 4 vCPUs (AMD EPYC).", "Together these used 68 vCPU-seconds."]}}